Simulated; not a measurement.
{"series": "Core levels of the products of the adsorption of trimethylsilyl compounds, Me3SiX, on bare Ta(110)", "what_changes": "the group X", "about": "These values are gathered from the members' own records, and the series may have further members that aren't given here. A pair of members is compared in the methods that have both. The methods disagree on it if two put it in opposite orders, each by more than any stated margin, and it's otherwise too close to tell if one is within that margin. Signs are counted likewise. A percentage is null where the mean size is within the margin. Agreement between methods doesn't show that they're right.", "quantities": [{"quantity": "Si 2p3/2 binding energy from the Fermi level, in eV", "methods_and_checks": ["Plane-wave PAW DFT in VASP 6.6.1, as the difference of total energies with and without a core hole, corrected on a surface for the hole's periodic images. Each functional takes the same structure, which r²SCAN+rVV10 in our DFT code relaxed, mostly from a learned potential's proposal. Each element's binding energies are tied to one measured line, so the functionals' agreement on their size shows little, and it's their changes between members that test them. The runs have a frozen core, and on our test molecules r²SCAN's 2p shifts of Al, Si, P and S were on average 6 to 7% larger than all-electron PySCF's, by up to 0.6 eV, and some metals' were off by as large a share or more. A small shift whose initial- and final-state parts nearly cancel can be off by a larger one. A member with unlike atoms of an element gives the sort that its note names. Unless the quantity names an element, that atom can be of another element from one member to the next, as the one that binds comes first. Outside metals each face has its own zero, its vacuum level, so a change of binding energy between faces includes that of their potentials, and spectra wouldn't show it as it stands. Members can differ in their site and coverage, and their own records have the known errors."], "members": [{"member": "SiHMe3", "note": "2p3/2 of Si in C3H9Si, bonded to 3 C, and to 3 Ta of the surface; its sort is unchecked against measurements", "r²SCAN": 99.79, "RPBE": 99.85, "PBEsol": 99.89}, {"member": "SiMe3Cl", "note": "2p3/2 of Si in C3H9Si, bonded to 3 C, and to 3 Ta of the surface; its sort is unchecked against measurements", "r²SCAN": 99.77, "RPBE": 99.83, "PBEsol": 99.87}], "agreement": {"margin": 0.1, "all methods": {"on_each_member's_sign": {"agree": 2, "disagree": 0}, "on_each_pair's_order": {"agree": 0, "disagree": 0, "too_close_to_tell": 1}}, "RPBE against r²SCAN": {"on_each_member's_sign": {"agree": 2, "disagree": 0}, "on_each_pair's_order": {"agree": 0, "disagree": 0, "too_close_to_tell": 1}, "mean_difference": 0.06, "mean_absolute_difference_as_percent_of_the_mean_size": 0.1, "mean_absolute_difference_in_changes_between_members_as_percent_of_their_mean_size": null}, "PBEsol against r²SCAN": {"on_each_member's_sign": {"agree": 2, "disagree": 0}, "on_each_pair's_order": {"agree": 0, "disagree": 0, "too_close_to_tell": 1}, "mean_difference": 0.1, "mean_absolute_difference_as_percent_of_the_mean_size": 0.1, "mean_absolute_difference_in_changes_between_members_as_percent_of_their_mean_size": null}}}, {"quantity": "shift of the named atom's line from the free molecule's, in eV", "methods_and_checks": ["Plane-wave PAW DFT in VASP 6.6.1, as the difference of total energies with and without a core hole, corrected on a surface for the hole's periodic images. Each functional takes the same structure, which r²SCAN+rVV10 in our DFT code relaxed, mostly from a learned potential's proposal. Each element's binding energies are tied to one measured line, so the functionals' agreement on their size shows little, and it's their changes between members that test them. The runs have a frozen core, and on our test molecules r²SCAN's 2p shifts of Al, Si, P and S were on average 6 to 7% larger than all-electron PySCF's, by up to 0.6 eV, and some metals' were off by as large a share or more. A small shift whose initial- and final-state parts nearly cancel can be off by a larger one. A member with unlike atoms of an element gives the sort that its note names. Unless the quantity names an element, that atom can be of another element from one member to the next, as the one that binds comes first. Outside metals each face has its own zero, its vacuum level, so a change of binding energy between faces includes that of their potentials, and spectra wouldn't show it as it stands. Members can differ in their site and coverage, and their own records have the known errors."], "members": [{"member": "SiHMe3", "note": "2p3/2 of Si in C3H9Si, bonded to 3 C, and to 3 Ta of the surface; counted from free SiHMe3's Si bonded to H and 3 C; its sort is unchecked against measurements", "r²SCAN": -1.29, "RPBE": -1.41, "PBEsol": -1.23}, {"member": "SiMe3Cl", "note": "2p3/2 of Si in C3H9Si, bonded to 3 C, and to 3 Ta of the surface; counted from free SiMe3Cl's Si bonded to 3 C and Cl; its sort is unchecked against measurements", "r²SCAN": -2.26, "RPBE": -2.32, "PBEsol": -2.15}], "agreement": {"margin": 0.1, "all methods": {"on_each_member's_sign": {"agree": 2, "disagree": 0}, "on_each_pair's_order": {"agree": 1, "disagree": 0}}, "RPBE against r²SCAN": {"on_each_member's_sign": {"agree": 2, "disagree": 0}, "on_each_pair's_order": {"agree": 1, "disagree": 0}, "mean_difference": -0.09, "mean_absolute_difference_as_percent_of_the_mean_size": 5.1, "mean_absolute_difference_in_changes_between_members_as_percent_of_their_mean_size": 6.2}, "PBEsol against r²SCAN": {"on_each_member's_sign": {"agree": 2, "disagree": 0}, "on_each_pair's_order": {"agree": 1, "disagree": 0}, "mean_difference": 0.085, "mean_absolute_difference_as_percent_of_the_mean_size": 4.8, "mean_absolute_difference_in_changes_between_members_as_percent_of_their_mean_size": 5.2}}}, {"quantity": "C 1s binding energy from the Fermi level, in eV", "methods_and_checks": ["Plane-wave PAW DFT in VASP 6.6.1, as the difference of total energies with and without a core hole, corrected on a surface for the hole's periodic images. Each functional takes the same structure, which r²SCAN+rVV10 in our DFT code relaxed, mostly from a learned potential's proposal. Each element's binding energies are tied to one measured line, so the functionals' agreement on their size shows little, and it's their changes between members that test them. The runs have a frozen core, and on our test molecules r²SCAN's 2p shifts of Al, Si, P and S were on average 6 to 7% larger than all-electron PySCF's, by up to 0.6 eV, and some metals' were off by as large a share or more. A small shift whose initial- and final-state parts nearly cancel can be off by a larger one. A member with unlike atoms of an element gives the sort that its note names. Unless the quantity names an element, that atom can be of another element from one member to the next, as the one that binds comes first. Outside metals each face has its own zero, its vacuum level, so a change of binding energy between faces includes that of their potentials, and spectra wouldn't show it as it stands. Members can differ in their site and coverage, and their own records have the known errors."], "members": [{"member": "SiHMe3", "note": "1s of C in C3H9Si, bonded to 3 H and Si, and to Ta of the surface; its sort is unchecked against measurements", "r²SCAN": 283.89, "RPBE": 283.94, "PBEsol": 283.97}, {"member": "SiMe3Cl", "note": "1s of C in C3H9Si, bonded to 3 H and Si, and to Ta of the surface; its sort is unchecked against measurements", "r²SCAN": 283.91, "RPBE": 283.96, "PBEsol": 283.98}], "agreement": {"margin": 0.1, "all methods": {"on_each_member's_sign": {"agree": 2, "disagree": 0}, "on_each_pair's_order": {"agree": 0, "disagree": 0, "too_close_to_tell": 1}}, "RPBE against r²SCAN": {"on_each_member's_sign": {"agree": 2, "disagree": 0}, "on_each_pair's_order": {"agree": 0, "disagree": 0, "too_close_to_tell": 1}, "mean_difference": 0.05, "mean_absolute_difference_as_percent_of_the_mean_size": 0.0, "mean_absolute_difference_in_changes_between_members_as_percent_of_their_mean_size": null}, "PBEsol against r²SCAN": {"on_each_member's_sign": {"agree": 2, "disagree": 0}, "on_each_pair's_order": {"agree": 0, "disagree": 0, "too_close_to_tell": 1}, "mean_difference": 0.075, "mean_absolute_difference_as_percent_of_the_mean_size": 0.0, "mean_absolute_difference_in_changes_between_members_as_percent_of_their_mean_size": null}}}, {"quantity": "shift from the substrate's own line, of a surface atom that the species has changed, in eV", "methods_and_checks": ["Plane-wave PAW DFT in VASP 6.6.1, as the difference of total energies with and without a core hole, corrected on a surface for the hole's periodic images. Each functional takes the same structure, which r²SCAN+rVV10 in our DFT code relaxed, mostly from a learned potential's proposal. Each element's binding energies are tied to one measured line, so the functionals' agreement on their size shows little, and it's their changes between members that test them. The runs have a frozen core, and on our test molecules r²SCAN's 2p shifts of Al, Si, P and S were on average 6 to 7% larger than all-electron PySCF's, by up to 0.6 eV, and some metals' were off by as large a share or more. A small shift whose initial- and final-state parts nearly cancel can be off by a larger one. A member with unlike atoms of an element gives the sort that its note names. Unless the quantity names an element, that atom can be of another element from one member to the next, as the one that binds comes first. Outside metals each face has its own zero, its vacuum level, so a change of binding energy between faces includes that of their potentials, and spectra wouldn't show it as it stands. Members can differ in their site and coverage, and their own records have the known errors."], "members": [{"member": "SiHMe3", "note": "4f7/2 of surface Ta bonded to 2 H and 10 Ta, and to C and Si of the species; its sort is unchecked against measurements", "r²SCAN": 0.71, "RPBE": 0.68, "PBEsol": 0.67}, {"member": "SiMe3Cl", "note": "4f7/2 of surface Ta bonded to 10 Ta, and to Cl of the species; its sort is unchecked against measurements", "r²SCAN": 0.48, "RPBE": 0.45, "PBEsol": 0.46}], "agreement": {"margin": 0.1, "all methods": {"on_each_member's_sign": {"agree": 2, "disagree": 0}, "on_each_pair's_order": {"agree": 1, "disagree": 0}}, "RPBE against r²SCAN": {"on_each_member's_sign": {"agree": 2, "disagree": 0}, "on_each_pair's_order": {"agree": 1, "disagree": 0}, "mean_difference": -0.03, "mean_absolute_difference_as_percent_of_the_mean_size": 5.0, "mean_absolute_difference_in_changes_between_members_as_percent_of_their_mean_size": 0.0}, "PBEsol against r²SCAN": {"on_each_member's_sign": {"agree": 2, "disagree": 0}, "on_each_pair's_order": {"agree": 1, "disagree": 0}, "mean_difference": -0.03, "mean_absolute_difference_as_percent_of_the_mean_size": 5.0, "mean_absolute_difference_in_changes_between_members_as_percent_of_their_mean_size": 8.7}}}]}